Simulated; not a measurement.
{"molecule": "GaMe2(vinyl)", "what": "The cross section and rate for the ionisation of dimethyl(vinyl)gallium by electrons, with its polarisability, in the gas", "formula": "C4H9Ga", "ligands": {"Me": "methyl", "vinyl": "vinyl"}, "about": "Each species is calculated as one molecule in vacuum, in its lowest form found. Molecules are chosen to fill series, and some have never been made.", "series": ["The ions of MMe2(vinyl), in the gas", "The ions of GaMe2X, in the gas", "The ions of GaMeₙ(vinyl), in the gas", "The ions of GaMe₃₋ₙ(vinyl)ₙ, in the gas"], "method": {"structure": "The lowest form found of the neutral, a singlet, from starts that the learned potential OrbMol-v2 proposed. It was relaxed in ωB97X-D3(BJ), in PySCF.", "cross_section": "The binary-encounter-Bethe (BEB) model of Kim and Rudd (Phys. Rev. A 50, 3954), a formula with no fitted constant, on the binding and kinetic energies of Hartree–Fock orbitals from PySCF 2.15.1. Those are in def2-TZVP. The level with the largest share (100%) of the orbital that ωB97X-D3(BJ)'s ion lacks is moved to ωB97M-V's vertical ionisation energy, as is any that lies above that, and the others keep Hartree–Fock's energies, which are often too deep. The rates depend strongly on those levels, so they're rougher than the peak. It's the total over all the ions that a collision gives, but leaves out excitation followed by autoionisation. Orbitals of like energies are listed together. Atoms beyond Ne have that basis uncontracted, and SBKJC core potentials, after Huo and Kim (Chem. Phys. Lett. 319, 576). Ionisation from those cores is left out.", "on_G₀W₀'s_levels": "The same sum, on ωB97X-D3(BJ)'s orbitals in that basis, with their binding energies from PySCF's G₀W₀ (density-fitted, by analytic continuation), and with no level moved. Each estimates a band of the photoelectron spectrum, without spin–orbit coupling, though beyond about 20 eV a real band often breaks up into satellites. Levels that DFT puts deeper than 40 eV only keep DFT's energies, and are marked so. A level's make-up is Löwdin's, in the free atoms' orbitals.", "dipole_and_polarisability": "ωB97M-V without its VV10 term, in PySCF, with all electrons in x2c-TZVPPall and diffuse functions. The polarisability is the electronic part alone, from the dipole in small static fields."}, "checks_against_measurements": ["On 13 measured peak cross sections of main-group molecules (etchants, CO2 and halides of Si, Ga, Ge and Sn), BEB on Hartree–Fock's levels is off by a mean of 1.54 Å² (20.6%), and it misses the limits that were set beforehand (20% in values, 50% in their differences, and 85% of those with the right sign). Its mean signed error is -9.8%, and its largest is 3.71 Å². Its differences between related molecules are 38% off, and 10 of the 11 that are clearly not zero have the right sign. On those 13, BEB on G₀W₀'s levels is off by 22.7%, and misses the limits too. On 7 more (alcohols, oxides of nitrogen and C2H2), which are too few to judge, the two are off by 12.5% and 20.6%, or 16.1% and 19.5% with a rough value for SiMe4.", "The rates, and the cross sections away from the peak, aren't checked.", "On 240 measured photoelectron bands up to 20 eV, of 50 small closed-shell molecules with no metal (matched in order), G₀W₀ is off by a mean of 0.24 eV (1.6%) and at most 1.0 eV, which passes the limit of 3% that was set beforehand. On 58 measured first bands of closed shells, many with heavy atoms, G₀W₀ is off by a mean of 0.15 eV (1.3%) and at most 0.5 eV, which passes the limit of 3% that was set beforehand. Radicals' aren't checked.", "On 16 measured polarisabilities (of hydrides, halides, three metallocenes and OsO4), ωB97M-V is off by a mean of 0.31 Å³ (3.6%), which passes the limit of 6% that was set beforehand, as do its trends. It had no case like this one, so this counts as unchecked."], "vertical_ionisation_energy_eV": {"ωB97M-V": 9.6, "PBE0-D3(BJ)": 9.36, "r²SCAN-D4": 9.18, "B2GP-PLYP-D3(BJ)": 9.58, "CCSD(T)": 9.69}, "Hartree–Fock_orbitals_[binding_eV,kinetic_eV,electrons]": [[10.1, 25.6, 2], [10.5, 35.6, 4, "moved to the ionisation energy"], [13.9, 28.2, 2], [14.5, 25.7, 6], [14.8, 25.2, 2], [15.4, 32.4, 2], [16.9, 25.9, 2], [20.7, 34.7, 2], [24.7, 37.3, 4], [27.6, 45.8, 2], [31.2, 347.2, 10], [122.3, 166.8, 6], [178.3, 88.6, 2], [305.0, 435.9, 8]], "BEB_cross_section_Å²": {"10 eV": 0.106, "12 eV": 0.949, "15 eV": 2.3, "20 eV": 5.53, "30 eV": 9.96, "50 eV": 13.6, "70 eV": 14.3, "100 eV": 13.8, "200 eV": 11.0, "500 eV": 6.56, "1000 eV": 4.04}, "its_peak": {"eV": 72, "Å²": 14.3}, "BEB_rate_coefficient_for_Maxwellian_electrons_m³_per_s": {"kT = 2 eV": {"value": 4.4e-16, "with_the_methods'_highest_and_lowest_ionisation_energies": [4.3e-16, 5.4e-16]}, "kT = 3 eV": {"value": 3.3e-15, "with_the_methods'_highest_and_lowest_ionisation_energies": [3.3e-15, 3.8e-15]}, "kT = 5 eV": {"value": 2e-14, "with_the_methods'_highest_and_lowest_ionisation_energies": [2e-14, 2.2e-14]}, "kT = 10 eV": {"value": 1e-13, "with_the_methods'_highest_and_lowest_ionisation_energies": [1e-13, 1.1e-13]}}, "on_G₀W₀'s_levels": {"G₀W₀_levels_[binding_eV,kinetic_eV,electrons,make-up]": [[9.9, 38.2, 4, "69% C 2p"], [10.2, 28.0, 2, "95% C 2p"], [13.1, 30.4, 2, "56% C 2p, 33% H 1s"], [13.7, 26.7, 6, "58% C 2p, 38% H 1s"], [14.0, 25.9, 2, "59% C 2p, 32% H 1s"], [14.2, 32.7, 2, "67% C 2p"], [15.6, 26.5, 2, "66% C 2p, 23% H 1s"], [18.6, 37.1, 2, "32% C 2s, 31% H 1s"], [21.8, 48.8, 4, "48% C 2s, 36% H 1s"], [23.9, 102.8, 2, "51% C 2s"], [25.4, 318.3, 6, "90% Ga 3d"], [25.5, 353.4, 4, "100% Ga 3d"], [104.5, 165.6, 6, "100% Ga 3p", "DFT's"], [155.4, 87.9, 2, "99% Ga 3s", "DFT's"], [279.1, 435.5, 8, "99% C 1s", "DFT's"]], "BEB_cross_section_Å²": {"10 eV": 0.0242, "12 eV": 0.775, "15 eV": 2.36, "20 eV": 5.84, "30 eV": 10.6, "50 eV": 14.4, "70 eV": 15.1, "100 eV": 14.6, "200 eV": 11.7, "500 eV": 7.03, "1000 eV": 4.36}, "its_peak": {"eV": 72, "Å²": 15.1}, "BEB_rate_coefficient_for_Maxwellian_electrons_m³_per_s": {"kT = 2 eV": 4e-16, "kT = 3 eV": 3.3e-15, "kT = 5 eV": 2.1e-14, "kT = 10 eV": 1.1e-13}, "agreement": "Its first level, at 9.89 eV, is 3% above ωB97M-V's vertical ionisation energy without its spin–orbit shift. Its peak is 6% above that on Hartree–Fock's levels, and its rate at kT = 3 eV is 2% below theirs."}, "in_ωB97M-V": {"dipole_moment_D": 0.02, "mean_polarisability_Å³": 12.0}, "atoms_in_ωB97X-D3(BJ)_Å": "Ga 0.000 0.000 0.000; C 1.872 -0.566 -0.234; H 2.599 0.242 -0.068; H 2.027 -0.965 -1.250; H 2.108 -1.386 0.466; C -1.465 -1.267 -0.357; H -1.299 -2.218 0.176; H -2.451 -0.875 -0.068; H -1.497 -1.511 -1.433; C 0.633 2.698 0.812; C -0.367 1.833 0.585; H 0.464 3.733 1.141; H 1.685 2.411 0.681; H -1.391 2.199 0.738", "run_times": ["ωB97X-D3(BJ) relaxations of a neutral species, with its vibrations, and its single points in four functionals and with spin–orbit coupling, and its ions at that structure, its Hartree–Fock orbitals and its dipole in small fields, in PySCF (14 atoms): 1,085 s on 4 vCPUs (AMD EPYC).", "ωB97X-D3(BJ) single points of a neutral and its cation, with the neutral's Hartree–Fock orbitals and G0W0 levels, in PySCF (14 atoms): 101 s on 4 vCPUs (AMD EPYC)."]}